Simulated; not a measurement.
{"formula": "KNaTl2I4", "space_group": "P2/m", "property": "relaxed structure and formation energy", "method": {"name": "r²SCAN+rVV10", "program": "our DFT code"}, "notes": ["A learned potential took the relaxation's first steps, and DFT finished it. No distortion of lower symmetry was looked for, except any that an order of spins or orbitals brings, so the crystal may be unstable against one.", "The values with spin–orbit coupling rest on a further run, with no atom moved. All the others leave it out. In our tests on six compounds, our DFT code and VASP differed by 0.01 eV per atom on average in the coupling's effect on the formation energy.", "The hull is built from a list of measured and predicted phases of these elements, in the same method. Most of those were relaxed by a learned potential and then loosely by DFT, which in a few left the potential's cell as it was.", "Without spin–orbit coupling, which lowers free atoms of Tl, Pb, Bi and Po, the cohesive energy is too high.", "A label such as Tl1 counts that element's sites, in the structure's order.", "The formation energy is relative to bcc K, bcc Na, hcp Tl and solid I₂.", "Our list of phases has no other structure of this formula, so none was compared.", "Without spin–orbit coupling, the gap in r²SCAN+rVV10 of a halide of Tl or Pb is typically about 10% too narrow.", "With spin–orbit coupling a gap in r²SCAN+rVV10 is usually too narrow, so it needn't be nearer the real one than the gap without."], "values": {"formation_energy_eV_per_atom": -1.128, "energy_above_hull_meV_per_atom": 26, "cohesive_energy_eV_per_atom": 2.7, "band_gap_eV": 3.11, "gap_is_direct": false, "least_direct_gap_eV": 3.16, "density_g_per_cm3": 5.06, "volume_Å3_per_atom": 40.15, "magnetic_order": "none", "formation_energy_with_spin_orbit_eV_per_atom": -1.078, "band_gap_with_spin_orbit_eV": 2.78, "least_direct_gap_with_spin_orbit_eV": 2.8, "dimensions_of_bonding": 3, "is_polar": false, "nearest_neighbours_Å": {"Na–I": 3.29, "K–I": 3.41, "Tl–I": 3.44}, "neighbours": {"K": "6 I (4 at 3.41 and 2 at 3.42 Å) [KI₆ octahedron, angles 87 to 93°]", "Na": "6 I (2 at 3.29 and 4 at 3.31 Å) [NaI₆ octahedron, angles 87 to 93°]", "Tl1": "6 I at 3.55 Å [TlI₆ octahedron, angles 85 to 95°]", "Tl2": "6 I at 3.44 Å [TlI₆ octahedron, angles 85 to 95°]", "I1": "2 Na at 3.31 Å, 1 K at 3.42 Å and 3 Tl (1 at 3.44 and 2 at 3.55 Å)", "I2": "1 Na at 3.29 Å, 2 K at 3.41 Å and 3 Tl (2 at 3.44 and 1 at 3.55 Å)"}, "lowest_mixture_of_other_formulas": [{"formula": "TlI", "space_group": "Cmcm", "share_of_atoms": 0.5, "formation_energy_eV_per_atom": -0.724, "structure_is_from": "the Materials Project"}, {"formula": "KI", "space_group": "Fm-3m", "share_of_atoms": 0.25, "formation_energy_eV_per_atom": -1.693, "structure_is_from": "the Materials Project"}, {"formula": "NaI", "space_group": "Fm-3m", "share_of_atoms": 0.25, "formation_energy_eV_per_atom": -1.472, "structure_is_from": "the Materials Project"}], "energy_above_that_mixture_meV_per_atom": 26}, "structure": {"cell": {"a": 8.343, "b": 4.799, "c": 8.482, "beta": 108.97}, "sites": [["K", "1a", 0, 0, 0], ["Na", "1e", 0.5, 0.5, 0], ["Tl", "1f", 0, 0.5, 0.5], ["Tl", "1g", 0.5, 0, 0.5], ["I", "2m", 0.2665, 0, 0.7678], ["I", "2n", 0.2579, 0.5, 0.239]], "relaxed_in": "r²SCAN+rVV10", "before_relaxation": {"source": "a calculated one from the Alexandria database", "space_group": "P2/m", "cell": {"a": 8.535, "b": 4.913, "c": 8.605, "beta": 109.15}, "sites": [["K", "1a", 0, 0, 0], ["Na", "1e", 0.5, 0.5, 0], ["Tl", "1f", 0, 0.5, 0.5], ["Tl", "1g", 0.5, 0, 0.5], ["I", "2m", 0.2658, 0, 0.7666], ["I", "2n", 0.2588, 0.5, 0.239]]}}, "notes_on_the_results": {"notes": ["Through its 6 I, Na shares edges with 2 Na and 6 Tl, and corners with 6 Tl. Through its 6 I, Tl1 shares edges with 2 Na and 6 Tl, and corners with 6 Na. Through its 6 I, Tl2 shares edges with 4 Na and 6 Tl. That count leaves out K.", "No moments survive from a start with parallel spins.", "The band gap is indirect, from the zone-boundary point k = (0, 0, 0.5) to the zone-boundary point k = (0.5, 0.5, −0.5). The least direct gap lies at the zone-boundary point k = (0, 0, 0.5). Here k is in the reciprocal axes of the conventional cell."], "on_the_method": {"known_error": "On compounds with a large volume per atom in our tests, it missed measured formation enthalpies by 0.06 eV per atom and volumes by 1.7% on average. Its competing phases and elements may have used any of our builds. Put on one zero, their energies agreed within 0.13 meV per atom in nine of ten, but about one magnetic run in fifty ended in another state."}}, "run_times": {"relaxation_and_ground_state": ["The learned potential PET-MAD, first guess at the structure, which DFT may not use (8 atoms): 8 s on 4 vCPUs (AMD EPYC).", "Our DFT code, r²SCAN+rVV10 single point, 2 runs (8 atoms): 8 s (16 k-points) and 14 s (32 k-points, spin-polarised) on 4 vCPUs (Intel Xeon).", "Our DFT code, r²SCAN+rVV10 relaxation (8 atoms, 32 k-points, 5 steps): 20 s on 4 vCPUs (Intel Xeon).", "Our DFT code, r²SCAN+rVV10 relaxation (8 atoms, 120 k-points, 2 steps): 7 s on 16 vCPUs (Intel Xeon).", "Our DFT code, r²SCAN+rVV10 single point with band energies (8 atoms, 32 k-points, bands at 90 k-points): 16 s on 16 vCPUs (Intel Xeon).", "Our DFT code, r²SCAN+rVV10 single point with band energies (8 atoms, 32 k-points, bands at 44 k-points): 15 s on 4 vCPUs (Intel Xeon).", "Our DFT code, r²SCAN+rVV10+SOC single point with band energies, 2 runs (8 atoms, 16 k-points): 7 s (bands at 12 k-points) and 7 s (with a search for the band edges over many further k-points) on 16 vCPUs (Intel Xeon).", "Together these used 14 vCPU-minutes."]}}